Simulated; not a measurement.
{"formula": "Zr2BS", "space_group": "P6_3/mmc", "property": "plasma frequency and Fermi velocity", "method": {"name": "r²SCAN", "program": "The DFT code and BoltzTraP2 26.3.1", "known_error": "In our tests on 28 metals, its plasma frequencies missed the measured ones by 13% in the median and were mostly too high, most of all in the magnets Fe and FeSn, at 1.7 and 2.6 times the measured."}, "notes": ["BoltzTraP2 interpolated the bands from 160 irreducible k-points. The sums over the Fermi surface are at 300 K, without spin–orbit coupling. The plasma frequency is Drude's, unscreened. All electrons are taken to have one mean free path λ, which isn't calculated. Correlations that make electrons heavier are left out."], "structure": {"cell": {"a": 3.522, "c": 12.32}, "sites": [["Zr", "4f", "1/3", "2/3", 0.6051], ["B", "2a", 0, 0, 0], ["S", "2c", "1/3", "2/3", 0.25]], "relaxed_in": "r²SCAN", "starting_structure": "a calculated one from the Open Quantum Materials Database"}, "values": {"plasma_frequency_eV": 4.08, "rms_fermi_velocity_1e5_m_per_s": 5.19, "resistivity_times_mean_free_path_1e-16_ohm_m2": 15.5, "lowest_plasma_frequency_eV": 1.67, "highest_plasma_frequency_eV": 4.86, "resistivity_times_mean_free_path_along_best_axis_1e-16_ohm_m2": 10.9, "resistivity_times_mean_free_path_along_worst_axis_1e-16_ohm_m2": 93.7}, "ground_state": {"method": "r²SCAN", "program": "dft", "energy_above_hull_meV_per_atom": 0, "magnetic_order": "none"}, "notes_on_the_results": {"notes": ["The plasma frequency is 4.86 eV in the ab plane and 1.67 along c, with a root mean square of 4.08. On their own k-mesh, these sums have 0.39 states per eV and atom at the Fermi level.", "The resistivity times λ is 10.9 × 10⁻¹⁶ Ω m² in the ab plane and 93.7 along c, with a harmonic mean of 15.5."]}, "run_times": {"this_property": ["r²SCAN single point with band energies, 2 runs (8 atoms, 484 k-points): 11 s (bands at 63 k-points) and 12 s (bands at 160 k-points) on 4 vCPUs (AMD EPYC).", "r²SCAN single point with band energies (8 atoms, 484 k-points, bands at 320 k-points): 8 s on 16 vCPUs (AMD EPYC).", "BoltzTraP2, band interpolation and Boltzmann transport, 2 runs (8 atoms, 4 bands): 4 s (63 irreducible k-points) and 5 s (160 irreducible k-points) on 4 vCPUs (AMD EPYC).", "Together these used 4.3 vCPU-minutes."]}}